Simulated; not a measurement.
{"formula": "Na3Ti2VSe6", "space_group": "C2/m", "property": "magnetocrystalline anisotropy and orbital moments", "method": {"name": "r²SCAN with spin–orbit coupling, by second variation with a local stand-in for r²SCAN's exchange–correlation kernel in the spins' response", "program": "dft", "known_error": "Our tests hardly cover such a crystal, and so don't give its error."}, "notes": ["These values belong to the calculated collinear order, which may well not be the real one, and another order would have others.", "Orbital moments are means over a site's atoms, within atomic spheres, in second variation, and positive where parallel to the atom's spin.", "The finest k-mesh has 640 points, with 143 empty bands and a smearing of 0.05 eV.", "The anisotropy is for 0 K, and includes the dipolar energy. We haven't tested the orbital moments against measurements.", "An element's sites are numbered as they come in the structure.", "The remaining notes are on the crystal's structure and ground state.", "r²SCAN can choose the wrong magnetic order, or give one to a crystal that really has none."], "caution": "Some of these results are doubtful; see the notes after them.", "values": {"anisotropy_constant_MJ_per_m3": 0.021, "anisotropy_energy_meV_per_magnetic_atom": 0.011, "easy_axis": "[3 0 −4]", "hard_axis": "[1 0 0.72]", "direction_is_clear_of_the_known_error": false, "spin_magnetisation_T": 0.18, "orbital_moments_μB": {"spins along [3 0 −4]": {"Ti": -0.002, "V": -0.023, "Se1": 0.002}, "spins along b": {"Ti": -0.014, "V": -0.015, "Se1": 0.001}}}, "structure": {"cell": {"a": 6.467, "b": 11.383, "c": 7.232, "beta": 107.41}, "sites": [["Na", "2a", 0, 0, 0], ["Na", "4g", 0, 0.3277, 0], ["Ti", "4h", 0, 0.1518, 0.5], ["V", "2d", 0, 0.5, 0.5], ["Se", "4i", 0.2437, 0, 0.7238], ["Se", "8j", 0.2366, 0.3308, 0.7062]], "relaxed_in": "r²SCAN", "starting_structure": "a calculated one from the Alexandria database"}, "ground_state": {"method": "r²SCAN", "program": "dft", "energy_above_hull_meV_per_atom": 0, "magnetic_order": "ferromagnetic", "kind_of_order_is_decided_in_this_method": false}, "notes_on_the_results": {"notes": ["These values may be far off, even in sign, since it is an insulator whose Ti has 0 of one spin's d orbitals, and none of the other's, over 80% full.", "Spin–orbit coupling is added to the collinear state by second variation. In r²SCAN the spin moments within atomic spheres are Ti 0.60, V 2.30, Se1 −0.04, Se2 −0.03 μB. The magnetic atoms are taken to be those of Ti and V. Without spin–orbit coupling, and on a rough k-mesh, the gap is about 0.2 eV.", "The easiest direction comes out as [3 0 −4]. Spins along b cost 0.0109 meV per magnetic atom more, and along [1 0 0.72], the hardest, 0.0400. The barrier between the first two is K = 0.0207 MJ/m³, to within about 0.0012 from the k-points and their smearing. K is less than semilocal functionals usually miss by in an insulator, so which direction is easier isn't settled.", "In meV per magnetic atom, the energy along b less that along [3 0 −4] is made of +0.0132 from spin–orbit coupling in second variation and −0.0022 from the dipolar fields of every atom's moment, an anion's too (without a sample's shape). Half the change in each element's spin–orbit energy is Na +0.0000, Ti +0.0014, V +0.0195, Se −0.0077. That splits what two elements cause together equally between them, and would add up to the first part if second order were exact.", "The anisotropy field 2|K|/M would be 0.283 T and the hardness 0.88, but no field, magnetic hardness or energy product is given as a value, since K's sign isn't settled.", "The DFT code's own check of how the spins respond is poor here, so second variation may be far off a self-consistent result.", "The remaining notes are on the crystal's structure and ground state.", "The magnetic order is undecided, since the lowest states are too close to rank with confidence.", "The gap depends on the order: in r²SCAN and on the same k-points, another state, with opposed spins and no net moment, has a gap that is 0.11 eV wider.", "Calculated moments can open a gap as narrow as this crystal's in one that is really a metal, as r²SCAN's do in TaSe₂, though a real gap may also be wider."]}, "run_times": {"this_property": ["r²SCAN single point with force-theorem magnetic anisotropy, 2 runs (12 atoms, 80 k-points, spin-polarised): 23 s and 3.0 min (640-point k-mesh for the non-self-consistent bands) on 16 vCPUs.", "pymatgen, Ewald sums of magnetic dipoles: 2 s on 4 vCPUs (AMD EPYC).", "Together these used 54 vCPU-minutes."]}}